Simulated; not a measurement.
{"formula": "PbCo(SeO3)2", "space_group": "Pna2_1", "property": "band gap and magnetic moments under pressure", "method": {"name": "r²SCAN+U (U = 2.3 eV on Co), from cells of slightly less and more volume with the shape and atoms relaxed, at 0 K", "program": "dft", "known_error": "In our tests of r²SCAN on nine mostly stiff crystals without moments, the gap's dE/d ln V was on average 1.0 eV from the measured one and its dE/dP 7 meV per GPa, though a soft crystal's error per GPa can be many times that, and those tests say nothing of a magnet's slopes."}, "notes": ["The slopes leave out spin–orbit coupling, which can change them.", "The remaining notes are on the crystal's structure and ground state.", "In our tests on oxides, the gap in r²SCAN with a U missed measured ones by 0.5 eV on average, and was about as often too wide as too narrow.", "With spin–orbit coupling a gap in r²SCAN+U is usually too narrow, so it needn't be nearer the real one than the gap without.", "r²SCAN+U can choose the wrong magnetic order, or give one to a crystal that really has none.", "With a U, an order of the d orbitals can distort a crystal far more than it really does."], "caution": "Some of these results are doubtful; see the notes after them.", "structure": {"cell": {"a": 12.831, "b": 7.97, "c": 5.488}, "sites": [["Pb", "4a", 0.122, 0.0035, 0], ["Co", "4a", 0.0964, 0.6965, 0.4948], ["Se", "4a", 0.0728, 0.2957, 0.4953], ["Se", "4a", 0.2092, 0.4918, 0.9939], ["O", "4a", 0.0106, 0.193, 0.7334], ["O", "4a", 0.0118, 0.1949, 0.2535], ["O", "4a", 0.0128, 0.481, 0.4954], ["O", "4a", 0.1604, 0.9383, 0.4903], ["O", "4a", 0.2114, 0.6247, 0.2367], ["O", "4a", 0.2108, 0.625, 0.7502]], "relaxed_in": "r²SCAN+U (U = 2.3 eV on Co)", "starting_structure": "a measured one from the Crystallography Open Database"}, "values": {"gap_slope_with_pressure_meV_per_GPa": null, "gap_slope_with_log_volume_eV": null, "least_direct_gap_slope_with_log_volume_eV": null, "log_moment_slope_with_log_volume": 0.0, "hydrostatic_bulk_modulus_GPa": 56.6}, "ground_state": {"method": "r²SCAN+U", "program": "dft", "energy_above_hull_meV_per_atom": 0, "band_gap_eV": 3.3, "band_gap_with_spin_orbit_eV": 2.89, "magnetic_order": "antiferromagnetic"}, "notes_on_the_results": {"notes": ["With 2% less and more volume (steps of 0.02 in ln V), and the shape and atoms relaxed, in the same magnetic order, the pressure changes by +1.20 and −1.07 GPa, which is a bulk modulus of 56.6 GPa. Each 1% of volume changes a by 0.45%, b by 0.41% and c by 0.14%.", "The r²SCAN+U gap changes by +11 meV when squeezed and by −3 meV when stretched. Those make no single slope. The squeezed side alone gives a dE/d ln V of −0.56 eV and the stretched side −0.13, and neither counts as a result.", "The least direct gap changes by +9 meV when squeezed and by −1 meV when stretched. Those make no single slope. The squeezed side alone gives a dE/d ln V of −0.47 eV and the stretched side −0.04, and neither counts as a result.", "The integral of the spin density's size, which is 0.30 μB per atom, changes by 0.00% when squeezed and by −0.01% when stretched, so d ln m/d ln V is 0.00.", "The remaining notes are on the crystal's structure and ground state.", "The crystal's relaxation began in space group Pnma with 40 atoms in the primitive cell, and didn't keep that symmetry.", "The ground state's band edges weren't searched for again with spin–orbit coupling, so its gap with that may be too wide."]}, "run_times": {"this_property": ["r²SCAN+U relaxation in a fixed cell, 8 runs (40 atoms, 105 k-points, spin-polarised): from 9.8 min (5 steps) to 26 min (7 steps) on 16 vCPUs (Intel Xeon), summing to 2.0 h.", "r²SCAN+U single point with band energies, 3 runs (40 atoms, 105 k-points, bands at 34 k-points, spin-polarised): 4.7 to 5.5 min each on 16 vCPUs (Intel Xeon), summing to 15 min.", "Together these used 36 vCPU-hours."]}}